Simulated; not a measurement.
{"formula": "SrAgSbS3", "space_group": "P2_1/m", "property": "spin–orbit splittings at the band edges", "method": {"name": "r²SCAN with spin–orbit coupling", "program": "dft", "known_error": "In our tests on 11 semiconductors with no atom heavier than tellurium, r²SCAN's split-off energies were typically 5% under the measured ones (in Carrier and Wei, arXiv:cond-mat/0403409), while its gaps are usually too narrow, and its spin splittings have had only one test against measurement (Sakano et al., arXiv:1205.3005)."}, "notes": ["The bands, and so the gap, were made self-consistent with spin–orbit coupling, with no atom moved.", "The crystal has an inversion, which with time reversal keeps every level twofold, so no band's spins are split.", "Coordinates of k are in the reciprocal axes of the conventional cell.", "The remaining notes are on the crystal's structure and ground state.", "r²SCAN puts Cu's and Ag's filled d levels too high, so such a compound's gap is typically 0.6 to 1.1 eV too narrow, and can close."], "values": {"r²SCAN_gap_without_the_coupling_eV": 0.99, "r²SCAN_gap_with_the_coupling_eV": 0.92, "valence_top_at": "zone-boundary point k = (0, 0, 0.5)", "conduction_bottom_at": "zone-boundary point k = (0.5, 0, −0.5)", "valence_spin_splitting_meV": 0, "valence_spin_splitting_coefficient_α_eV_Å": 0, "conduction_spin_splitting_meV": 0, "conduction_spin_splitting_coefficient_α_eV_Å": 0}, "structure": {"cell": {"a": 8.255, "b": 4.039, "c": 8.995, "beta": 104.04}, "sites": [["Ag", "2e", 0.0967, 0.25, 0.0898], ["Sr", "2e", 0.2009, 0.25, 0.7484], ["Sb", "2e", 0.6777, 0.25, 0.6469], ["S", "2e", 0.1076, 0.25, 0.384], ["S", "2e", 0.5664, 0.25, 0.3549], ["S", "2e", 0.7541, 0.25, 1.0007]], "relaxed_in": "r²SCAN", "starting_structure": "a calculated one from the Alexandria database"}, "ground_state": {"method": "r²SCAN", "program": "dft", "energy_above_hull_meV_per_atom": 99, "magnetic_order": "none"}, "notes_on_the_results": {"notes": ["Without the coupling, neither edge is a threefold level that lies clear of the other bands, so no split-off energy is given."]}, "run_times": {"this_property": ["r²SCAN+SOC single point with band energies (12 atoms, 36 k-points, with a search for the band edges over many further k-points): 15 s on 16 vCPUs (AMD EPYC)."]}}